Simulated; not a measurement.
{"formula": "Ag6SeF12", "space_group": "R-3", "property": "magnetic ground state among collinear orders", "method": {"name": "r²SCAN", "program": "dft", "known_error": "On oxides and halides that come out as metals without a U in our tests, it told rightly whether a magnet has a net moment or is an antiferromagnet in 25 of 44, and gave moments to 32 of 38 that have no magnetic order. Its competing phases and elements may have used one too. Put on one zero, their energies agreed within 0.13 meV per atom in nine of ten, but about one magnetic run in fifty ended in another state."}, "notes": ["The moments are spins alone, and a site's is that within a sphere whose radius is about 0.4 of its atom's shortest bond.", "A label such as F1 counts that element's sites, in the structure's order.", "Without a U, r²SCAN can turn an insulating oxide or halide with moments into a metal.", "r²SCAN can give a metal moments that are too large, or that the real one lacks, and can choose the wrong order."], "caution": "Some of these results are doubtful; see the notes after them.", "structure": {"cell": {"a": 10.117, "c": 9.658}, "sites": [["Ag", "18f", 0.0401, 0.2476, 0.6475], ["Se", "3a", 0, 0, 0], ["F", "18f", 0.0191, 0.2325, 0.3997], ["F", "18f", 0.0569, 0.1792, 0.8866]], "relaxed_in": "r²SCAN", "starting_structure": "a calculated one from the Open Quantum Materials Database"}, "values": {"magnetic_order": "ferromagnetic", "kind_of_order_is_decided_in_this_method": true, "net_moment_μB_per_formula_unit": 2.0, "magnetisation_T": 0.082, "site_moments_μB": {"Ag": 0.21, "F1": 0.09}, "spin_polarisation_at_fermi_level_percent": -100, "whole_band_gap_of_the_insulating_spin_eV": 2.65, "list_of_orders": [{"order": "parallel spins", "energy_meV_per_magnetic_atom": 0}, {"order": "spins opposed in 2/3 of the Ag–Ag pairs at 3.68 Å", "energy_meV_per_magnetic_atom": 6.4}, {"order": "spins opposed in 7/9 of the Ag–Ag pairs at 3.68 Å", "energy_meV_per_magnetic_atom": 11.9}, {"order": "no moments", "energy_meV_per_magnetic_atom": 23}]}, "ground_state": {"method": "r²SCAN", "program": "dft", "energy_above_hull_meV_per_atom": 32}, "notes_on_the_results": {"notes": ["By their coarse meshes of k-points, the list's energies can be several meV off.", "The polarisation is averaged over about 0.1 eV, and is negative since it favours the minority spin.", "This is the lowest state found from seven collinear starts. The list's distances and energies, per Ag, are from rougher runs with fewer k-points, on the structure relaxed from parallel spins. With the full k-points, and relaxed only where that promised a gain, the best other state lies 6.4 meV per Ag higher.", "The ground state's Fermi level lies about 0.3 eV below a gap of about 2.1 eV, with 2 holes between them for every 19 atoms. It is a half-metal, with its gap in the majority spin."]}}